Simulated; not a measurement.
{"formula": "Ag5Au12Al2", "space_group": "Immm", "property": "plasma frequency and Fermi velocity", "method": {"name": "r²SCAN", "program": "The DFT code and BoltzTraP2 26.3.1", "known_error": "In our tests on 28 metals, its plasma frequencies missed the measured ones by 13% in the median and were mostly too high, most of all in the magnets Fe and FeSn, at 1.7 and 2.6 times the measured."}, "notes": ["BoltzTraP2 interpolated the bands from 5741 irreducible k-points. The sums over the Fermi surface are at 300 K, without spin–orbit coupling. The plasma frequency is Drude's, unscreened. All electrons are taken to have one mean free path λ, which isn't calculated. Correlations that make electrons heavier are left out."], "values": {"plasma_frequency_eV": 6.29, "rms_fermi_velocity_1e5_m_per_s": 9.81, "resistivity_times_mean_free_path_1e-16_ohm_m2": 12.8, "lowest_plasma_frequency_eV": 5.81, "highest_plasma_frequency_eV": 6.7, "resistivity_times_mean_free_path_along_best_axis_1e-16_ohm_m2": 11.4, "resistivity_times_mean_free_path_along_worst_axis_1e-16_ohm_m2": 14.7}, "structure": {"cell": {"a": 4.218, "b": 8.388, "c": 18.737}, "sites": [["Ag", "2a", 0, 0, 0], ["Ag", "4i", 0, 0, 0.1953], ["Ag", "4j", 0.5, 0, 0.2998], ["Au", "4i", 0, 0, 0.4171], ["Au", "4j", 0.5, 0, 0.095], ["Au", "8l", 0, 0.2444, 0.303], ["Au", "8l", 0, 0.2696, 0.0875], ["Al", "4h", 0, 0.253, 0.5]], "relaxed_in": "r²SCAN", "starting_structure": "a calculated one from the Alexandria database"}, "ground_state": {"method": "r²SCAN", "program": "dft", "energy_above_hull_meV_per_atom": 16, "magnetic_order": "none"}, "notes_on_the_results": {"notes": ["The plasma frequency is 6.70 eV along a, 6.33 along b and 5.81 along c, with a root mean square of 6.29. On their own k-mesh, these sums have 0.27 states per eV and atom at the Fermi level.", "The resistivity times λ is 11.4 × 10⁻¹⁶ Ω m² along a, 12.6 along b and 14.7 along c, with a harmonic mean of 12.8."]}, "run_times": {"this_property": ["r²SCAN single point with band energies, 26 runs (19 atoms, 160 k-points): from 31 s (bands at 478 k-points) to 2.2 min (bands at 320 k-points) on 16 vCPUs, summing to 32 min.", "BoltzTraP2, band interpolation and Boltzmann transport, 5 runs (19 atoms, 9 bands): from 6 s (48 irreducible k-points) to 28 s (2,002 irreducible k-points) on 4 vCPUs (AMD EPYC), summing to 67 s.", "BoltzTraP2, band interpolation and Boltzmann transport (19 atoms, 9 bands, 5,741 irreducible k-points): 1.8 min on 32 vCPUs (AMD EPYC).", "Together these used 9.5 vCPU-hours."]}}